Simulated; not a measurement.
{"formula": "Mn4Rh5Zn", "space_group": "P4/mmm", "property": "magnetocrystalline anisotropy and orbital moments", "method": {"name": "r²SCAN with spin–orbit coupling, in the projected form, by second variation, summed by tetrahedra", "program": "dft", "known_error": "On 20 ferromagnetic metals in our tests, given their measured structures and orders, it had the measured easy direction for 16 and the anisotropy constant within a factor of two for 10, but another order can reverse its sign. r²SCAN has no unique form for spins that can tilt. On 60 random magnets with small cells, in the DFT code but with smearing, older PAW data and coarser k-meshes, the spin–orbit part in its multicollinear form, which we trust less, differed from the projected form's by a median of 21%, and had the other sign for 6. In the projected form, second variation came within 10% of self-consistent runs for 56 of the 58 of those that had both."}, "notes": ["These values belong to the calculated collinear order, which may well not be the real one, and another order would have others.", "The anisotropy is for 0 K, and includes the dipolar energy. We haven't tested the orbital moments against measurements.", "The remaining notes are on the crystal's structure and ground state.", "r²SCAN can give a metal moments that are too large, or that the real one lacks, and can choose the wrong order.", "r²SCAN's large moments on Mn made several metals' volumes over 5% too large in our tests."], "values": {"anisotropy_constant_MJ_per_m3": 0.073, "anisotropy_energy_meV_per_magnetic_atom": 0.016, "easy_axis": "c", "direction_is_clear_of_the_k_point_error": false, "orbital_moments_μB": {"spins along c": {"Mn1": 0.022, "Mn2": 0.024, "Rh1": -0.006, "Rh2": -0.01, "Rh3": -0.003}, "spins along a": {"Mn1": 0.022, "Mn2": 0.021, "Rh1": -0.003, "Rh2": -0.006, "Rh3": 0.0}}}, "structure": {"cell": {"a": 3.028, "c": 14.973}, "sites": [["Mn", "2g", 0, 0, 0.1009], ["Mn", "2g", 0, 0, 0.3022], ["Rh", "1c", 0.5, 0.5, 0], ["Rh", "2h", 0.5, 0.5, 0.2008], ["Rh", "2h", 0.5, 0.5, 0.4015], ["Zn", "1b", 0, 0, 0.5]], "relaxed_in": "r²SCAN", "starting_structure": "a calculated one from the Alexandria database"}, "ground_state": {"method": "r²SCAN", "program": "dft", "energy_above_hull_meV_per_atom": 3, "magnetic_order": "antiferromagnetic"}, "notes_on_the_results": {"notes": ["In the calculated order, spins are parallel out to 5.24 Å, and opposed in all of the Mn2–Mn2 pairs at 5.92 Å and in none of the Mn1–Mn2 pairs at 6.03 Å. An element's sites are numbered as they come in the structure. The real crystal's pattern can be another.", "Spin–orbit coupling is added to the collinear state by second variation. In r²SCAN the spin moments within atomic spheres are Mn1 ±3.70, Mn2 ±3.73, Rh1 ±0.48, Rh2 ±0.45, Rh3 ±0.25 μB. The magnetic atoms are taken to be those of Mn1 and Mn2.", "The easy axis comes out as c. Spins at right angles to it, along a, cost 0.0157 meV per magnetic atom more, so K = 0.073 MJ/m³, to within about 0.066 from the k-points and how they are summed. K is too near its error, so which direction is easier isn't settled.", "In meV per magnetic atom, the energy along a less that along c is made of +0.198 from spin–orbit coupling in second variation with smearing, +0.028 from removing the smearing and −0.210 from the dipolar fields between the atoms (without a sample's shape). Half the change in each element's spin–orbit energy is Mn −0.029, Rh +0.214, Zn +0.002. That splits what two elements cause together equally between them, and would add up to the first part if second order were exact.", "Orbital moments are means over a site's atoms, projected on orthogonalised (Löwdin) atomic orbitals, in second variation, and positive where parallel to the atom's spin.", "The dipolar part is summed over the spin density of the run without spin–orbit coupling. It leaves out each atom's field on itself, taking an atom to be all the points that lie nearest to it.", "In its projected form, r²SCAN sees the spin density only along the direction that is being tested, so a tilt of the spins away from that direction has no exchange field.", "The finest k-mesh has 4,374 points. The directions' energies are summed on it by tetrahedra, which have no smearing but converge more slowly with the k-mesh. The density, the spin and orbital moments and the elements' shares have a Gaussian smearing of 0.1 eV. The PAW data and the cutoff, of 528 eV, are the defaults of the DFT code."]}, "run_times": {"this_property": ["r²SCAN single point (20 atoms, 162 k-points, spin-polarised): 19 s on 8 vCPUs (Intel Xeon).", "NumPy and SciPy, dipolar sum over the spin density: 6 s on 8 vCPUs (Intel Xeon).", "r²SCAN single point with force-theorem magnetic anisotropy, continued from the converged state, 3 runs (20 atoms, 162 k-points, spin-polarised): from 80 s to 11 min (4,374-point k-mesh for the non-self-consistent bands) on 8 vCPUs (Intel Xeon), summing to 17 min.", "Together these used 2.4 vCPU-hours."]}}